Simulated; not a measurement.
{"formula": "La3LuSe6", "space_group": "Pnnm", "property": "relaxed structure and ground state", "method": {"name": "r²SCAN", "program": "dft", "in_general": "The crystal is relaxed with density functional theory in a plane-wave PAW code, using r²SCAN, a meta-GGA functional, with spin. DFT starts from a learned potential's guess (PET-MAD or PET-OMat) where that lies near the starting structure, and from the starting structure too where the guess goes far. A few collinear magnetic orders are tried wherever a moment survives, and the relaxation keeps the starting symmetry unless such an order lowers it. All this is at 0 K, for perfectly ordered crystals, without zero-point energy, spin–orbit coupling, a Hubbard U or long-range dispersion forces."}, "structure": {"cell": {"a": 14.762, "b": 17.763, "c": 4.185}, "sites": [["La", "4g", 0.2485, 0.1013, 0], ["La", "4g", 0.3179, 0.8498, 0], ["La", "4g", 0.4526, 0.281, 0], ["Lu", "2a", 0, 0, 0], ["Lu", "2c", 0, 0.5, 0], ["Se", "4g", 0.105, 0.2467, 0], ["Se", "4g", 0.1231, 0.8888, 0], ["Se", "4g", 0.1861, 0.7099, 0], ["Se", "4g", 0.1869, 0.4776, 0], ["Se", "4g", 0.4089, 0.5773, 0], ["Se", "4g", 0.4779, 0.1043, 0]], "relaxed_in": "r²SCAN", "starting_structure": "a measured one from the Crystallography Open Database", "before_relaxation": {"space_group": "Pnnm", "cell": {"a": 14.62, "b": 17.574, "c": 4.154}, "sites": [["La", "4g", 0.2483, 0.0998, 0], ["La", "4g", 0.3191, 0.8488, 0], ["La", "4g", 0.4509, 0.2814, 0], ["Lu", "2a", 0, 0, 0], ["Lu", "2c", 0, 0.5, 0], ["Se", "4g", 0.105, 0.2457, 0], ["Se", "4g", 0.1255, 0.8902, 0], ["Se", "4g", 0.1866, 0.7102, 0], ["Se", "4g", 0.1875, 0.4764, 0], ["Se", "4g", 0.4091, 0.5785, 0], ["Se", "4g", 0.4767, 0.1051, 0]]}}, "values": {"volume_Å3_per_atom": 27.43, "density_g_per_cm3": 6.45, "formation_energy_eV_per_atom": -2.299, "cohesive_energy_eV_per_atom": 5.43, "band_gap_eV": 0.77, "least_direct_gap_eV": 0.77, "magnetic_order": "none"}, "measured": ["Measured at 193 K: a = 14.620 Å, b = 17.574 Å and c = 4.154 Å (Jin et al., Inorganic Chemistry, 2007; COD 4338937). The relaxed volume is 2.8% larger. In the measured cell, the relaxed fractional coordinates put every atom within 0.05 Å of its measured place."], "notes_on_the_results": {"notes": ["Relaxed La₃LuSe₆: space group Pnnm, 40 atoms in the primitive cell, 27.43 Å³ per atom, 6.45 g/cm³", "Neighbours: La1 has 8 Se at 3.01 to 3.39 Å. La2 has 7 Se at 2.96 to 3.16 Å. La3 has 8 Se at 3.05 to 3.24 Å. Lu1 and Lu2 have 6 Se at 2.68 to 2.84 Å [LuSe₆ octahedron, angles 84 to 96°]. Se1 and Se3 have 5 La at 3.00 to 3.34 Å. Se2 has 1 Lu at 2.68 Å and 3 La (1 at 2.96 and 2 at 3.05 Å). Se4 has 1 Lu at 2.79 Å and 4 La (2 at 3.09 and 2 at 3.18 Å). Se5 and Se6 have 2 Lu at 2.81 to 2.84 Å and 3 La at 3.12 to 3.39 Å.", "Formation energy: −2.299 eV per atom, from double hcp La (space group P6_3/mmc), hcp Lu (space group P6_3/mmc, ferromagnetic in r²SCAN, unlike the real metal; the moments lower it by about 25 meV per atom) and trigonal Se (space group P3_121).", "Magnetism: no moments survive from a start with parallel spins.", "Band gap (r²SCAN): 0.77 eV, direct, at Γ."]}, "run_times": {"this_calculation": ["The learned potential PET-MAD, first guess at the structure, which DFT may not use (40 atoms): 10 s on 4 vCPUs (AMD EPYC).", "r²SCAN single point, 3 runs (40 atoms): from 20 s (8 k-points, spin-polarised) to 31 s (48 k-points) on 16 vCPUs (AMD EPYC), summing to 78 s.", "r²SCAN relaxation (40 atoms, 16 k-points, 6 steps): 37 s on 16 vCPUs (AMD EPYC).", "r²SCAN single point with band energies, 2 runs (40 atoms, 24 k-points): 20 s (bands at 5 k-points) and 64 s (bands at 68 k-points) on 16 vCPUs (AMD EPYC).", "Together these used 54 vCPU-minutes."]}}